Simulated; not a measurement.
{"formula": "TiMnRuGa", "space_group": "F-43m", "property": "relaxed structure and formation energy", "method": {"name": "r²SCAN", "program": "dft", "known_error": "On magnetic metals in our tests, it missed measured formation enthalpies by 0.08 eV per atom and volumes by 2% on average. Its competing phases and elements may have used any of our builds. Put on one zero, their energies agreed within 0.13 meV per atom in nine of ten, but about one magnetic run in fifty ended in another state."}, "notes": ["A learned potential took the relaxation's first steps, and DFT finished it. No distortion of lower symmetry was looked for, except any that an order of spins or orbitals brings, so the crystal may be unstable against one.", "The hull is built from a list of measured and predicted phases of these elements, in the same method. Most of those were relaxed by a learned potential and then loosely by DFT, which in a few left the potential's cell as it was.", "In our tests the cohesive energies of 22 transition metals missed by 0.4 eV per atom on average, and a compound carries its elements' errors in proportion.", "The states at the Fermi level are averaged over about 0.1 eV.", "Our list of phases has no other structure of this formula, so none was compared.", "r²SCAN can give a metal moments that are too large, or that the real one lacks, and can choose the wrong order."], "caution": "Some of these results are doubtful; see the notes after them.", "structure": {"cell": {"a": 6.074}, "sites": [["Ti", "4a", 0, 0, 0], ["Mn", "4c", 0.25, 0.25, 0.25], ["Ru", "4d", 0.75, 0.75, 0.75], ["Ga", "4b", 0.5, 0.5, 0.5]], "relaxed_in": "r²SCAN", "before_relaxation": {"source": "a calculated one from the Open Quantum Materials Database", "space_group": "F-43m", "cell": {"a": 6.037}, "sites": [["Ti", "4a", 0, 0, 0], ["Mn", "4c", 0.25, 0.25, 0.25], ["Ru", "4d", 0.75, 0.75, 0.75], ["Ga", "4b", 0.5, 0.5, 0.5]]}}, "values": {"formation_energy_eV_per_atom": -0.49, "energy_above_hull_meV_per_atom": 49, "cohesive_energy_eV_per_atom": 4.75, "band_gap_eV": 0.0, "states_at_fermi_level_per_eV_per_atom": 0.45, "unenhanced_sommerfeld_coefficient_mJ_per_K2_per_mol_of_atoms": 1.06, "density_g_per_cm3": 8.11, "volume_Å3_per_atom": 14.01, "magnetic_order": "antiferromagnetic", "kind_of_order_is_decided_in_this_method": true, "net_moment_μB_per_formula_unit": 0.0, "dimensions_of_bonding": 3, "is_polar": false, "nearest_neighbours_Å": {"Mn–Ga": 2.63, "Ti–Mn": 2.63, "Ti–Ru": 2.63}, "neighbours": {"Ti": "4 Mn at 2.63 Å, 4 Ru at 2.63 Å and 6 Ga at 3.04 Å", "Mn": "4 Ti at 2.63 Å, 4 Ga at 2.63 Å and 6 Ru at 3.04 Å", "Ru": "4 Ti at 2.63 Å, 4 Ga at 2.63 Å and 6 Mn at 3.04 Å", "Ga": "4 Mn at 2.63 Å, 4 Ru at 2.63 Å and 6 Ti at 3.04 Å"}, "lowest_mixture_of_other_formulas": [{"formula": "Ti5Ru6Ga", "space_group": "Immm", "share_of_atoms": 0.5, "formation_energy_eV_per_atom": -0.806, "structure_is_from": "Alexandria"}, {"formula": "MnGa", "space_group": "P4/mmm", "share_of_atoms": 0.167, "formation_energy_eV_per_atom": -0.236, "structure_is_from": "the Materials Project"}, {"formula": "Mn3Ga", "space_group": "I4/mmm", "share_of_atoms": 0.167, "formation_energy_eV_per_atom": -0.172, "structure_is_from": "the Materials Project"}, {"formula": "TiMnGa2", "space_group": "P4/mmm", "share_of_atoms": 0.167, "formation_energy_eV_per_atom": -0.404, "structure_is_from": "Alexandria"}], "energy_above_that_mixture_meV_per_atom": 49}, "notes_on_the_results": {"notes": ["The formation energy is relative to ω-Ti (lower in r²SCAN than its usual form), antiferromagnetic δ-Mn (lower in r²SCAN than its usual form), hcp Ru and α-Ga.", "In its magnetic order, a distortion shifts atoms by up to 0.02 Å, which is averaged out in the structure that is given."]}, "run_times": {"relaxation_and_ground_state": ["The learned potential PET-OMat, first guess at the structure, which DFT may not use (4 atoms): 12 s on 4 vCPUs (AMD EPYC).", "r²SCAN single point (4 atoms, 6×6×6 k-mesh, spin-polarised): 8 s on 4 vCPUs (AMD EPYC).", "r²SCAN relaxation (4 atoms, 9×9×9 k-mesh, spin-polarised, 7 steps): 19 s on 4 vCPUs (AMD EPYC).", "r²SCAN relaxation, 4 runs (spin-polarised): from 13 s (4 atoms, 16×16×16 k-mesh, 5 steps) to 31 s (16 atoms, 243 k-points, 5 steps) on 16 vCPUs (AMD EPYC), summing to 83 s.", "r²SCAN single point, 8 runs (spin-polarised, light settings): from 7 s (4 atoms, 8×8×8 k-mesh) to 32 s (16 atoms, 128 k-points) on 4 vCPUs (AMD EPYC), summing to 2.6 min.", "r²SCAN single point, 3 runs (spin-polarised): from 21 s (8 atoms, 2,048 k-points) to 42 s (16 atoms, 1,024 k-points) on 16 vCPUs (AMD EPYC), summing to 89 s.", "r²SCAN single point with band energies (16 atoms, 1,024 k-points, bands at 111 k-points, spin-polarised): 56 s on 16 vCPUs (AMD EPYC).", "Together these used 74 vCPU-minutes."]}}